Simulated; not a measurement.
{"film": "amorphous Ga–Zn oxide (Ga:Zn = 2:1)", "defect": "one added H", "series": "Added H atoms in amorphous Ga–Zn oxide (Ga:Zn = 2:1), from site to site", "method": "Plane-wave PAW DFT in our DFT code, at the one k-point (¼, ¼, ¼) and at the film's own fixed lattice. r²SCAN found the structures, with the middle of a smooth cutoff at 330 eV in the searches and then at 540 eV. HSE06, DD-PBE0 and HISS are single points at those structures, at 510 eV. DD-PBE0 has 1/ε∞ = 0.313 of exact exchange, by the film's calculated ε∞, and HISS is a double range-separated hybrid. An even number of electrons was relaxed without spin, and then tested for a lower magnetic state in r²SCAN, but in the hybrids only at saddles with a narrow gap. \"HSE06, relaxed\" is no single point, but has each structure converged again in HSE06. At each charge DFT relaxed starting structures about the site, and for a full shell that stayed there a learned potential proposed more. The lowest form at the site was taken, which needn't be the lowest in the cell. Where hops were searched, it then settled, step by step, into any lower minimum that it reaches with its electrons kept, either over less than 0.2 eV or, if that minimum is no hop away, by a way no higher than its lowest hop. Values are for the settled form unless they say otherwise. H was searched throughout one sphere, of radius 3.5 Å about an O, so its forms lie at different places. At +1 it's a hydroxyl. At −1 it was searched as H⁻ on metal, and separately as a hydroxyl beside two electrons that metals trap within 4.2 Å of the H, and a level takes the lower of those in each method unless it says otherwise. That second search mostly began by drawing two metals together as the O between them made way. It had no learned potential, hops or settling, so how fast its form arises is unknown, and charge 0 wasn't started from it. A formation energy has the Fermi level at the conduction edge, counts O from ½O₂ and H from ½H₂ at rest, and has Kumagai and Oba's correction for a charge's images. A level (q/q′) is the Fermi level at which those charges tie. Levels are counted from the same method's conduction edge in the perfect cell, with its atoms at rest, so a negative one is in the gap and a positive one in the band. That edge is at Γ, from a 2×2×2 mesh. Electrons that spread over more than a quarter of the atoms are the band's, and give no value. Atoms' shares and charges, lengths and harmonic wavenumbers are r²SCAN's. A free energy adds the ideal gas and three modes for each atom that comes or goes, and no other change in the film's vibrations or edges. To see whether the glass itself had relaxed, each full shell's form was undone, with any missing O put back in the best of up to 25 holes. A form one hop away wasn't, and may include such a gain. It's the end of one of the lowest few hops, and others may end lower. In, Ga and Zn count as bonded to O within 2.65, 2.35 and 2.5 Å, and to H within 2.45, 2.2 and 2.25. A bond to O is broken or made if it passes that by 0.15 Å on both sides. Coordinates are in Å from the O, the vacant site, the H or the middle of two H.", "film's_making": "The film is modelled by 8 cubic, periodic and stoichiometric cells of 168 atoms, with no surface and no hydrogen of their own. A learned potential cooled each from a melt, at 10 K/ps from 1,900 to 700 K, at no pressure. r²SCAN relaxed the cells to zero pressure, though a cube keeps a shear stress of about 1 GPa, and aged them: it put a vacancy (neutral, and +2) or a proton at each O, or a hydride beside each metal atom, relaxed, undid that and relaxed again, and kept any form that was over 0.04 eV lower with no O–O or metal–metal bond. A wider search can still find lower ones. A sputtered or ALD film isn't made so, and its structure may differ.", "known_errors": "At 34 sites r²SCAN's search was repeated with twice the effort and another seed. Of their 60 forms, 49 kept their energy within 0.05 eV. Seven came out lower, by up to 0.4 eV (about 30% of r²SCAN's gap), and four higher, by up to 0.75. Forms in five compositions were relaxed again in cells eight times as large, in r²SCAN at the lower cutoff and with no new search. Some bare vacancies then gave their electrons to the band, and fell by 0.4 to 1.5 eV (30% of r²SCAN's gap or more), so the small cell can hold forms that a film wouldn't. They were all three neutral ones whose filled level lay within 0.3 eV of the conduction edge, three of 13 from there to 0.7, and seven of nine at +1 within 0.6, but none of 13 deeper forms. With electrons kept at the defect, 39 levels moved by 0.05 eV (root mean square; 4% of that gap), and 81 formation energies by 0.06, but 20 others, in which more than five atoms move over 0.5 Å, by 0.18 (15%). At the same structures, 16 r²SCAN levels differed in VASP by 0.04 eV, and 40 formation energies by 0.07 (root mean squares; 3 and 5% of the gap). From each method's conduction edge, 29 levels lay on average 0.57 eV higher in r²SCAN than in the RPA with G₀W₀'s edge, and 0.40 higher in HSE06 (19 and 14% of G₀W₀'s gap). DD-PBE0's and HISS's differed from the RPA's by 2 and 5% of it (root mean squares), though their gaps are 17% wider. Those tests were made before the hydroxyl was searched at −1. With about twice the starts its energy stayed within 0.05 eV at 17 of 24 sites, fell at six, by up to 0.3 eV (about 25% of r²SCAN's gap), and rose at one, by 0.4. A site then also starts from the whole cell's other minima, which lowered about one in eight, by a median of 0.3 eV and up to 1.2. Others may be missed by as much. In cells eight times as large, 20 forms with two electrons trapped beside one H were relaxed again too. Five of the nine whose filled level lay over r²SCAN's conduction edge or within 0.3 eV of it gave them to the band, but none of 11 deeper ones. With their electrons kept, their levels moved by 0.05 eV (root mean square; 3% of r²SCAN's gap). With the hydroxyl, 13 r²SCAN levels differed in VASP by 0.02 eV (2% of the gap), and 11 lay on average 0.57 eV over the RPA's, HSE06's 0.36 over, DD-PBE0's 0.04 under and HISS's 0.06 over (19, 12, 1 and 2% of G₀W₀'s gap). The correction for images puts its whole charge at the H, which by a model of two point charges lowers its level by about 0.02 eV.", "lab_check": "We found no measured thermodynamic level or formation energy of this defect in an amorphous film, so those and their trends with composition are unchecked. r²SCAN and HSE06 make H a shallow donor in crystalline ZnO, In₂O₃ and β-Ga₂O₃, as H or muonium is observed to be, while DD-PBE0 and HISS put its (+1/−1) level 0.3 eV under β-Ga₂O₃'s conduction edge. In dense amorphous InGaZnO₄ each method makes the lowest H⁺ stabler than the lowest H⁻ up to the conduction edge, in all eight cells, and in HSE06 no neutral atom was stable at any of 58 sites, as measured carriers and muons imply. A hydroxyl beside two trapped electrons, which was searched after that check, is stabler than the cell's lowest H⁺ at the edge in one of them in DD-PBE0 and HISS, and in none in r²SCAN or HSE06. With no bar set, H⁻'s filled level there (at the 50 or so sites where it stood out from the valence band) was on average 27% shallower in HSE06 than a measured state that grows with H but may be OH's, and 3 to 6% deeper in HISS and DD-PBE0. Five of hydrogen's harmonic wavenumbers in crystalline ZnO and In₂O₃ were 5.3% from measured ones in r²SCAN (root mean square, with the stretches' anharmonicity taken out), which just misses our bar of 5%. HSE06's gap of amorphous InGaZnO₄ is 21% under measured ones, and DD-PBE0's and HISS's are 8 to 9% over.", "cell": {"atoms": "Ga48 Zn24 O96", "side_Å": 12.9, "film's_density_g/cm³": 5.08}, "site": "cell 7, site 88, an O that was chosen at random, apart from its cell's others", "cell's_gap_eV": {"r²SCAN": 1.65, "HSE06": 2.89, "DD-PBE0": 4.23, "HISS": 3.79, "HSE06, relaxed": 2.83}, "calculated_static_permittivity_in_the_correction": 10.4, "charges": [{"charge": "+1", "starting_structures": "58, of which 11 went to another place or bonding", "hydrogen_is": "a hydroxyl", "hydrogen": [{"nearest_O_Å": 0.973, "next_O_Å": 2.16, "between_those_O_Å": 3.09, "nearest_O's_metals": "Ga at 1.84 Å (4 O), Zn at 2.00 Å (4 O)", "Bader_charge_e": 0.63}], "from_the_chosen_site_Å": 2.72, "film's_change": {"furthest_move": "Ga by 2.34 Å", "move_over_0.5_Å": "2 Ga and 3 Zn", "bonds_broken": "3 Ga–O and 2 Zn–O", "bonds_made": "2 Ga–O and 3 Zn–O"}, "atoms_within_3.5_Å_xyz": "H 0.00 0.00 0.00; O -0.47 -0.17 0.83; O 1.65 0.28 -1.37; Ga -2.23 0.29 1.12; Zn 0.43 -1.16 2.33; O -0.97 -2.12 -1.72; O -1.03 0.61 -2.83; O 2.10 -1.73 1.53; O -3.07 -0.60 -0.30; Ga 2.11 -1.37 -2.02; Zn 0.89 1.27 -2.86; Ga -2.27 -2.27 -0.53; O -1.02 3.09 -0.65; Zn 3.06 1.34 -0.61", "H's_wavenumbers_cm⁻¹": [3600, 973, 550], "formation_energy_eV": {"r²SCAN": -0.69, "HSE06": -0.44, "DD-PBE0": 0.06, "HISS": -0.18, "HSE06, relaxed": -0.39}, "of_which_the_images'_correction_in_r²SCAN_eV": 0.14, "to_add_for_a_free_energy_eV": {"for its H, against 0.05 bar of H₂": {"100 °C": 0.43}}}, {"charge": "0", "searched_without": "any start from the hydroxyl beside trapped electrons, which with one electron may be a form too, and the lowest", "starting_structures": "2, of which 1 trapped their charge elsewhere in the film and 1 gave electrons to the conduction band", "no_form": "r²SCAN found none here, and the hybrids weren't tried."}, {"charge": "−1", "searched_as": "H⁻ on metal", "starting_structures": "45, of which 15 went to another place or bonding and 2 gave electrons to the conduction band", "hydrogen_is": "H on metal", "hydrogen": [{"nearest_O_Å": 2.515, "its_metals": "Ga at 1.57 Å (4 O)", "Bader_charge_e": -0.4}], "from_the_chosen_site_Å": 2.32, "film's_change": {"furthest_move": "Zn by 0.44 Å", "bonds_broken": "1 Zn–O", "bonds_made": "1 Zn–O"}, "atoms_within_3.5_Å_xyz": "H 0.00 0.00 0.00; Ga 0.17 1.56 -0.04; O -1.57 -0.87 -1.76; Ga -0.12 -0.19 -2.54; O 1.92 1.59 0.69; O -1.61 1.90 0.81; O -0.21 1.63 -2.05; O -0.46 -0.06 2.75; O 1.92 -1.35 1.52; O 1.45 -1.05 -2.20; Ga -2.06 0.50 1.95; Ga 0.41 -1.69 2.40; O -2.94 -0.73 0.92; Ga 2.53 0.34 1.88; O -0.81 -2.82 1.63", "H's_wavenumbers_cm⁻¹": [1865, 815, 730], "highest_filled_Kohn–Sham_level_with_over_8%_on_H,_where_near_or_over_the_valence_edge_eV": {"r²SCAN": -1.68, "HSE06": -2.67, "DD-PBE0": -3.94, "HISS": -3.49, "HSE06, relaxed": -2.69}, "formation_energy_eV": {"r²SCAN": 0.57, "HSE06": 0.35, "DD-PBE0": -0.24, "HISS": -0.09, "HSE06, relaxed": 0.36}, "of_which_the_images'_correction_in_r²SCAN_eV": 0.13, "to_add_for_a_free_energy_eV": {"for its H, against 0.05 bar of H₂": {"100 °C": 0.33, "250 °C": 0.45}}}, {"charge": "−1", "searched_as": "a hydroxyl beside two trapped electrons", "starting_structures": "88, of which 7 gave electrons to the conduction band, 23 went to another place or bonding and 2 trapped their charge elsewhere in the film", "hydrogen_is": "a hydroxyl", "hydrogen": [{"nearest_O_Å": 0.973, "next_O_Å": 1.97, "between_those_O_Å": 2.81, "nearest_O's_metals": "Ga at 1.93 Å (5 O), Ga at 2.09 Å (4 O)", "Bader_charge_e": 0.6}], "trapped_electrons": {"in_a_bond_whose_level_is_mixed_with_r²SCAN's_highest_valence_state,_or_lies_under_it": "Ga with 3 O (and gains 0.67 e), Ga with 4 O (and gains 0.53 e)", "closest_of_those_metals": "Ga–Ga at 2.52 Å, against 3.26 in the perfect film"}, "from_the_chosen_site_Å": 2.45, "film's_change": {"furthest_move": "O by 2.05 Å", "move_over_0.5_Å": "1 O and 1 Ga", "bonds_broken": "1 Ga–O and 1 Zn–O", "bonds_made": "1 Ga–O and 1 Zn–O"}, "atoms_within_3.5_Å_xyz": "H 0.00 0.00 0.00; O -0.83 0.47 -0.17; O 1.21 -0.64 1.41; O 0.67 -0.41 -2.23; Ga -0.48 2.37 -0.11; Ga -1.06 0.31 -2.24; O 1.21 2.21 0.63; Ga -0.23 -0.99 2.42; Ga 1.90 1.01 1.85; Zn 2.22 -2.01 0.26; O -1.06 0.66 2.76; O -1.46 -2.10 1.65; O 0.74 -2.92 -0.76; O -0.90 2.28 -2.03; O 3.09 -0.57 -0.77; Ga 0.83 -2.20 -2.44; Zn 2.47 0.39 -2.33; Ga -2.63 1.22 1.91", "H's_wavenumbers_cm⁻¹": [3587, 954, 810], "trapped_electrons'_Kohn–Sham_level_eV": {"HSE06": -2.26, "DD-PBE0": -3.46, "HISS": -2.94, "HSE06, relaxed": -2.27}, "formation_energy_eV": {"r²SCAN": 0.21, "HSE06": -0.01, "DD-PBE0": -0.51, "HISS": -0.21, "HSE06, relaxed": 0.0}, "of_which_the_images'_correction_in_r²SCAN_eV": 0.1, "to_add_for_a_free_energy_eV": {"for its H, against 0.05 bar of H₂": {"100 °C": 0.45}}, "relaxed_at_+1,_in_r²SCAN_at_the_lower_cutoff": {"over_the_form_given_at_+1_eV": 1.6, "film's_furthest_atom_from_its_first_place_Å": 1.73}}], "level_(+1/−1)_from_the_conduction_edge_eV": {"r²SCAN": 0.45, "HSE06": 0.21, "DD-PBE0": -0.29, "HISS": -0.01, "HSE06, relaxed": 0.19}, "that_level_with_each_form_at_−1_eV": {"searched as H⁻ on metal": {"r²SCAN": 0.63, "HSE06": 0.39, "DD-PBE0": -0.15, "HISS": 0.05, "HSE06, relaxed": 0.38}, "searched as a hydroxyl beside two trapped electrons": {"r²SCAN": 0.45, "HSE06": 0.21, "DD-PBE0": -0.29, "HISS": -0.01, "HSE06, relaxed": 0.19}}, "stable_charge_at_the_conduction_edge,_before_any_hop": {"r²SCAN": "+1", "HSE06": "+1", "DD-PBE0": "−1", "HISS": "−1", "HSE06, relaxed": "+1"}, "those_methods_agree_on_it": false, "notes": ["At charge +1, the film doesn't go back once the defect is undone, but in r²SCAN stays 0.08 eV over where it began.", "In the second form at −1, the film doesn't go back once the defect is undone, but in r²SCAN stays 2.11 eV over where it began."], "note_on_the_runs": "A run of rough relaxations has up to four, with the time of all and the steps of the longest.", "run_times": ["rough r²SCAN relaxations of a search, in our DFT code, 55 runs (168 to 169 atoms): 140 to 1,705 s each on 4 vCPUs (AMD EPYC, Intel Xeon).", "relaxations with a learned potential, and not DFT, 2 runs (169 atoms): 5 to 7 s each on one shared H100.", "r²SCAN relaxation and single point, in our DFT code, 5 runs (168 to 169 atoms): 149 to 510 s each on 8 vCPUs (AMD EPYC, Intel Xeon).", "single points in HSE06, DD-PBE0, HISS, with the search for lower states, in our DFT code, 3 runs (169 atoms): 39 to 76 s each on one H100.", "HSE06 relaxation and single point, in our DFT code, 3 runs (169 atoms): 22 to 25 s each on one H100.", "r²SCAN force constants by finite differences, in our DFT code, 3 runs (169 atoms): 298 to 760 s each on 8 vCPUs (AMD EPYC, Intel Xeon).", "the molecule H₂ in each method, in our DFT code (2 atoms): 56 s on one H200.", "rough r²SCAN relaxations of a search, in our DFT code (168 atoms): 8 s on one H200.", "r²SCAN relaxation and single point, in our DFT code (168 atoms): 11 s on one H200.", "single points in HSE06, DD-PBE0, HISS, with the search for lower states, in our DFT code (168 atoms): 35 s on one H200.", "HSE06 relaxation and single point, in our DFT code (168 atoms): 19 s on one H200.", "single points in r²SCAN, HSE06, DD-PBE0, HISS, with the search for lower states, in our DFT code (168 atoms): 110 s on one H200.", "single points in HSE06, with the search for lower states, in our DFT code (168 atoms): 32 s on one H200."]}